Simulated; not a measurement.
{"title": "Selective deposition: Mo(CO)₆ [hexacarbonylmolybdenum] on a layer of the inhibitor hexyne [3-hexyne] on bare TiN(100)", "layer": {"each_molecule_binds_by": "hexyne → C₆H₉* + ½ H₂", "molecules_in_the_full_cell": 5, "molecules_per_nm2": 2.8, "note": "The layer is taken as given here, whether or not it would form and last at a process's temperature."}, "notation": "A star marks what is bound to the surface, and an inhibitor's group is written as its formula in square brackets.", "series": [{"series": "Selective deposition: Mo(CO)₆ [hexacarbonylmolybdenum] on a layer of hexyne [3-hexyne] on each surface", "what_changes": "the surface"}, {"series": "Selective deposition: each precursor on a layer of hexyne [3-hexyne] on bare TiN(100)", "what_changes": "the precursor"}, {"series": "Selective deposition: Mo(CO)₆ [hexacarbonylmolybdenum] on a layer of each inhibitor on bare TiN(100)", "what_changes": "the inhibitor"}], "method": {"slab": "The slab was cut from the bulk crystal, with 4 atomic layers. The lowest 2 are held at the bulk's places. Its pattern was then repeated in a wider cell. Learned potentials proposed the layer's packing. For this record DFT relaxed all but the 80 held atoms of the slab's 235 (Ti₈₀C₃₀H₄₅N₈₀), in a periodic cell of 13.36 by 13.36 Å at 90° (1.78 nm²) that is 27.5 Å high. Those atoms and that height are the full layer's.", "dft": "Plane-wave PAW DFT, with a cutoff of 540 eV (around which the plane waves fade out), a 2×2 mesh of k-points shifted from Γ by 0.5 and 0.5 of a step, Gaussian smearing of 0.2 eV and a dipole correction. Each gas is one molecule in a box, at the same cutoff. Structures were converged on r²SCAN+rVV10's own forces, to 0.05 eV/Å, or at worst 0.1, unless a doubt says otherwise, by our optimiser, in which a learned potential only chooses the next point. Each energy is then a single point with a search for lower electronic states, magnetic ones included. The values in optB88-vdW and rev-vdW-DF2 are such single points on r²SCAN+rVV10's structures, and not those methods' own minima or saddles.", "search": "The structures were proposed by the potential PET-MAD (PET-MAD-S 1.6, learned from r²SCAN without spin), with D3(BJ) added. For binding, the whole precursor was dropped on the layer from up to 22 starts, and the lowest were briefly annealed with the layer. A reaction's own start counts as bound too, unless the potential's way in to it has a hump that would hinder it. A lower start behind such a hump is noted, or listed as a reaction if it binds by over 1.8 eV. Each search's energies count from the lowest, in DFT, of a few forms of the layer alone, among them any lower one that it had itself made. These reactions were searched, unless a note says otherwise: the sort that is fastest on the clean face and up to two others, at the roomiest places that the layer leaves, and the likeliest of a few sorts of attack on the inhibitor. For each, the precursor was lowered into the layer from up to 22 starts, held with its bonds half made, and annealed. The lowest structures were climbed to saddles, or scanned along those bonds. Where the top was low, the precursor was also drawn back out by stages, to look for a higher point on its way in. DFT then converged the best path's top and its products, but didn't follow the path between them. A saddle has a negative curvature in DFT along the reacting bonds, and may have soft unstable motions besides. Where none was reached, the top is a structure that springs held, without the springs' energy, which can lie above or below the true saddle. Where the way in has a top too, the values are for the one whose free energy at 500 K is estimated to be higher, and each rate takes whichever is higher by its own method and temperature. A second learned potential also annealed some of the best structures, and its structure is used where DFT found that clearly lower. A lower pose or path, or another reaction altogether, may exist.", "warnings": "The optimiser's points go through the program's interface for dynamics, which can warn of a trajectory's energy whenever the search jumps to an unrelated structure. A real change of electronic state at a given structure shows against its single point, and is then listed as a doubt.", "states": "All of these are r²SCAN+rVV10's, unless a key names another method. An atom's number is its place in the cell, and a bonded neighbour is any atom within about 1.3 times the sum of the covalent radii, which at a saddle can be a mere contact. Energies count from the surface before the step, with any arriving gas far away. Atoms' moments are Hirshfeld's. The dipole is the whole cell's, and is positive where its positive end is on top. The room above a site is the mean distance to the inhibitors' nearest heavy atom from points 1.5, 3 and 4.5 Å above it, each counted up to 6 Å. Positions are those of the precursor and the atoms that hold it, with the vacuum along +z.", "rates": "Rates are by transition-state theory, from each named method's energies on r²SCAN+rVV10's structures, with a value for each temperature. The spread is the range of the methods' logarithms. rev-vdW-DF2 and optB88-vdW are close kin, so their agreement shows little. Gases are ideal, with their translation, rigid rotation, symmetry number and spin. Estimated vibrations come from a rule of ours, which turns a gas's rigid motions into soft vibrations and is fitted to calculated ones, so their prefactors are only typical ones. On 919 calculated states, most of them outside that fit, it misses the free energy's thermal part by 12% on average (about 13-fold in a rate at 280 °C), and by far more with bulky ligands, so it's shifted to match a like calculated state where there is one. For a bulky precursor that is bonded or reacting on an insulator's layer, that shift instead comes from fits of ours to how tightly its structure is held, made on about 4,000 calculated states. With each face left out in turn, they miss those states' thermal part by 5% on average (about threefold in a rate at 250 °C). They're less sure in the most crowded states, and at a top that is no saddle. On a conductor's layer the same fits are used, and are less sure, since they were made on insulators. They're corrected there by half of their mean miss on the clean face, for that precursor or else for others. Every site is taken to cover 0.2 nm², to match the calculated one, to ignore its neighbours and to trap each molecule that strikes it while it's empty. Desorption follows from that by detailed balance. “At once” marks a constant over kT/h, about 10¹³ s⁻¹, where this theory fails and no spread is given. A reaction's rate is how fast an unreacted site is converted for good, if that were its only reaction. A product can fall back until its by-product leaves, or until a further step uses it up, which is assumed to take a second. Only the time that a site spends unreacted is counted, so a rate can exceed that step's. The rate includes the wait for a molecule, so it can't exceed the collisions, and methods that all reach that limit may still differ on the barrier. Tunnelling, other conformers and a weakly bound molecule's free gliding are left out, so the spread isn't the whole error. These are single steps on an ideal face, and not rates of growth."}, "known_errors": ["This method's transition states missed our check against measurements: r²SCAN+rVV10 put 18 of 19, mostly of small molecules on silicon and metals, lower against the gas than experiments do, and was off by 0.38 eV on average (76% of their mean size, or 3.7 decades in a rate at 250 °C), and rev-vdW-DF2 by 0.30 eV (59%). A second check judged r²SCAN+rVV10's mean errors by pass marks that we fixed beforehand. Its measurements are mostly of small molecules, and its desorptions mostly of weakly bound ones, near 200 K. The 55 free-energy barriers to desorption from metals were 22% off, mostly too high, which passes, but is no better than guessing one value for all (rev-vdW-DF2 was 30% off, mostly too low, and misses). Without Au and Ag r²SCAN+rVV10's error is 32%, which would miss. The 31 on bare oxides and graphite were 18% off, which passes (rev-vdW-DF2 was 29% off, and misses). The 20 prefactors of desorption were 1.5 decades off, mostly too high, which only just passes, but is no better than guessing one value for all. The 16 free-energy barriers to a first reaction on metals were 26% off, mostly too low, which misses (rev-vdW-DF2 was 26% off, mostly too low, and misses). The 14 free-energy barriers to a layer's decomposition on metals were 51% off, mostly too high, which misses, and is no better than guessing one value for all (rev-vdW-DF2 was 50% off, and misses). The worst was four times too high, in a perfect layer that left its fragments no free site, and 3 more layers gave no value. The 10 chances that a precursor reacts at a collision were 4.2 decades off, too high in 8, which misses, and is no better than guessing one value for all (rev-vdW-DF2 was 4.0 decades off, too high in 8, and misses). About half of those references are our estimates from the dose that saturates a face, whereas the calculation is for its best site. The 12 chances that H₂ or CH₄ reacts at a collision with a metal were 1.6 decades off, too high in 12, which passes (rev-vdW-DF2 was 1.0 decades off, too high in 10, and passes). The 43 full layers' densities were 27% off, which misses. On metals the outcome was right for 42 of 43 molecules that react on heating, and 18 of 27 that leave whole, which misses. Another 5 of its slowest cases hadn't ended. No rate was checked for a precursor of Mo, Ru or Hf, on a native oxide, or for any precursor on a layer.", "The layer is one packing in a small periodic cell, on an ideal slab, and a missing molecule repeats in every cell. A real layer has a range of gaps, and boundaries and dirt, and can spread aside to make room. A co-reactant can also change it, as by hydrolysing a silane's remaining ligands. So these numbers don't say whether a real film grows. No barrier in a layer has been checked against a measurement.", "Forty cases on layers were searched again, from another seed and with twice the effort. In r²SCAN+rVV10, 76 bound states moved by 0.06 eV on average (5% of the binding), and three were lower by 0.2 to 0.9 eV. 126 reactions' tops moved by 0.15 eV (13% of their mean distance from the gas's level): 12 were lower by 0.2 to 1.3 eV, and 14 higher by 0.2 to 1.0. So the fastest rate at 250 °C moved over a hundredfold on 17 of 75 faces. Both searches share their potentials and their rules for sites, and can miss the same path.", "Outside the rates, energies are electronic ones, extrapolated to no smearing, with no zero-point, thermal or entropy terms and no spin–orbit coupling. They hold for this slab and coverage, and the slab's size wasn't varied for this case.", "These are calculated steps on ideal slabs, and no forecast of whether or where a film grows, even where the methods agree. A rule that we built on such steps called 22 of 50 published cases of selective deposition rightly (44%), where always saying “no selectivity” gets 25."], "on_the_full_layer": {"the_layer_alone": {"room_above_the_roomiest_site_Å": 3.0, "work_function_eV": 3.19, "dipole_e_Å": -0.67}, "binding": {"doubts": ["Some of these results are doubtful; see the notes after them."], "value": {"quantity": "adsorption energy of the whole precursor, which is negative where it binds", "eV": {"r²SCAN+rVV10": -0.54, "optB88-vdW": -0.63, "rev-vdW-DF2": -0.34}, "agreement": "The slab's 3 methods with dispersion agree on the sign, and span 0.29 eV, or 54% of r²SCAN+rVV10's value."}, "held_by": "no bond or hydrogen bond, going by distances", "shortest_distances_Å": {"its O to the face's Ti": 2.62}, "height_of_its_Mo_above_the_undisturbed_layer's_highest_heavy_atom_Å": 0.8, "bader_charge_of_the_bound_molecule_e": -0.09, "notes": ["optB88-vdW's values are less sure, since the program warned of the bound precursor (density in vacuum).", "rev-vdW-DF2's values are less sure, since the program warned of the bound precursor (density in vacuum)."], "notes_on_the_results": {"doubts": ["The program warned of the electronic state or energy of the bound precursor (density in vacuum)."]}}, "reactions": [{"sort": "scission of its Mo–CO bond", "equation": "Mo(CO)₆ → Mo(CO)₅* + CO*"}], "not_searched": ["No attack on the inhibitor was searched, since none of the usual sorts suits it and this precursor.", "The clean face's reaction Mo(CO)₆ → MoC₆O₆*, with new covalent bonds wasn't searched here."], "rates": {"celsius": [150, 250, 350], "gas_pressure_Pa": 10, "log10_collisions_with_a_site_per_second": [4.2, 4.2, 4.1], "the_whole_molecule": {"vibrations": "estimated", "entropy_of_adsorption_J_per_mol_K_at_250_C_and_1_bar": -162, "desorption": {"log10_prefactor_per_second_at_250_C": 16.4, "arrhenius_activation_energy_eV_at_250_C": {"r²SCAN+rVV10": 0.43, "optB88-vdW": 0.52}, "log10_rate_constant_per_second": {"r²SCAN+rVV10": [11.3, 12.3, 12.9], "rev-vdW-DF2": ["at once", "at once", "at once"], "optB88-vdW": [10.2, 11.4, 12.2]}}, "log10_share_of_sites_taken_if_it_did_not_react": {"r²SCAN+rVV10": [-7.1, -8.1, -8.8], "rev-vdW-DF2": [-9.5, -10.1, -10.5], "optB88-vdW": [-6.0, -7.3, -8.1], "spread": [3.5, 2.8, 2.4]}}, "reactions": [{"equation": "Mo(CO)₆ → Mo(CO)₅* + CO*"}]}}, "on_the_layer_with_one_molecule_missing": {"the_layer_alone": {"room_above_the_roomiest_site_Å": 3.6, "work_function_eV": 3.14, "dipole_e_Å": -0.61}, "binding": {"value": {"quantity": "adsorption energy of the whole precursor, which is negative where it binds", "eV": {"r²SCAN+rVV10": -0.98, "optB88-vdW": -0.84, "rev-vdW-DF2": -0.45}, "agreement": "The slab's 3 methods with dispersion agree on the sign, and span 0.53 eV, or 54% of r²SCAN+rVV10's value."}, "held_by": "bonding of its C to the face's Ti and bonding of its O to the face's Ti", "shortest_distances_Å": {"its O to the face's Ti": 2.13, "its C to the face's Ti": 2.18}, "height_of_its_Mo_above_the_undisturbed_layer's_highest_heavy_atom_Å": -0.9, "bader_charge_of_the_bound_molecule_e": -1.29}, "reactions": [{"sort": "scission of its Mo–CO bond", "equation": "Mo(CO)₆ → Mo(CO)₅* + CO*", "outcome": "Its products didn't keep their bonds as DFT relaxed them."}], "not_searched": ["No attack on the inhibitor was searched, since none of the usual sorts suits it and this precursor.", "The clean face's reaction Mo(CO)₆ → MoC₆O₆*, with new covalent bonds wasn't searched here."], "rates": {"celsius": [150, 250, 350], "gas_pressure_Pa": 10, "log10_collisions_with_a_site_per_second": [4.2, 4.2, 4.1], "the_whole_molecule": {"vibrations": "estimated", "entropy_of_adsorption_J_per_mol_K_at_250_C_and_1_bar": -213, "desorption": {"log10_prefactor_per_second_at_250_C": 19.1, "arrhenius_activation_energy_eV_at_250_C": {"r²SCAN+rVV10": 0.89, "optB88-vdW": 0.75}, "log10_rate_constant_per_second": {"r²SCAN+rVV10": [8.4, 10.5, 11.8], "rev-vdW-DF2": ["at once", "at once", "at once"], "optB88-vdW": [10.1, 11.8, 13.0]}}, "log10_share_of_sites_taken_if_it_did_not_react": {"r²SCAN+rVV10": [-4.2, -6.3, -7.7], "rev-vdW-DF2": [-10.5, -11.4, -12.0], "optB88-vdW": [-5.9, -7.7, -8.9], "spread": [6.3, 5.1, 4.3]}}}, "notes_on_the_results": {"doubts": ["No reaction with lasting products was found, which doesn't show that there is none."]}}, "run_times": ["annealing of the layer with the learned potential PET-MAD and D3(BJ), 2 runs (220 to 235 atoms): 536 to 1,223 s each on 16 vCPUs (AMD EPYC, Intel Xeon).", "search for the precursor's poses on the layer with the learned potential PET-MAD and D3(BJ), 2 runs (233 to 248 atoms): 780 to 843 s each on 16 vCPUs (Intel Xeon).", "search for the precursor's reaction in the layer with the learned potential PET-MAD and D3(BJ), 2 runs (233 to 248 atoms): 2,744 to 4,758 s each on 16 vCPUs (AMD EPYC, Intel Xeon).", "r²SCAN+rVV10 relaxation of a molecule in the DFT code, with the learned potential PET-MAD choosing the steps (13 atoms): 85 s on 8 vCPUs (AMD EPYC).", "r²SCAN+rVV10 single point of a molecule in the DFT code, with a search for lower electronic states (13 atoms): 46 s on 8 vCPUs (AMD EPYC).", "r²SCAN+rVV10 relaxation, with the learned potential PET-MAD choosing the steps, 14 runs (220 to 248 atoms): 100 to 2,759 s each on 16 vCPUs (AMD EPYC, Intel Xeon).", "anneals by molecular dynamics, and relaxations with a learned potential, and not DFT, 6 runs (233 to 248 atoms): 101 to 159 s each on one shared H100.", "r²SCAN+rVV10 single point, with a search for lower electronic states, 8 runs (220 to 248 atoms): 1,139 to 6,802 s each on 16 vCPUs (AMD EPYC, Intel Xeon).", "r²SCAN+rVV10 search for a saddle in the DFT code, with the learned potential PET-MAD choosing the steps, 4 runs (233 to 248 atoms): 1,772 to 11,124 s each on 16 vCPUs (AMD EPYC, Intel Xeon).", "r²SCAN+rVV10 search for a saddle in the DFT code, with the learned potential PET-MAD choosing the steps, 2 runs (233 to 248 atoms): 2,838 to 3,873 s each on 32 vCPUs (AMD EPYC, Intel Xeon).", "r²SCAN+rVV10 single point, with a search for lower electronic states, 2 runs (233 to 248 atoms): 618 to 691 s each on 32 vCPUs (AMD EPYC).", "rev-vdW-DF2 single point, with a search for lower electronic states, 4 runs (220 to 248 atoms): 363 to 1,177 s each on 16 vCPUs (AMD EPYC, Intel Xeon).", "optB88-vdW single point, with a search for lower electronic states, 5 runs (220 to 248 atoms): 603 to 2,617 s each on 16 vCPUs (AMD EPYC, Intel Xeon).", "rev-vdW-DF2 single point of a molecule in the DFT code, with a search for lower electronic states (13 atoms): 25 s on 8 vCPUs (AMD EPYC).", "optB88-vdW single point of a molecule in the DFT code, with a search for lower electronic states (13 atoms): 25 s on 8 vCPUs (AMD EPYC).", "a run of the DFT code that needed more memory (248 atoms): 642 s on 16 vCPUs (Intel Xeon).", "rev-vdW-DF2 single point, with a search for lower electronic states, 2 runs (248 atoms): 325 to 512 s each on 32 vCPUs (AMD EPYC, Intel Xeon).", "optB88-vdW single point, with a search for lower electronic states (248 atoms): 340 s on 32 vCPUs (AMD EPYC)."]}